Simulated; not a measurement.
{"formula": "TiPdPtZn", "space_group": "I-4m2", "property": "Bader charges", "method": {"name": "r²SCAN, with Bader's analysis of the density", "program": "our DFT code", "known_error": "In our tests on over 100 crystals, our DFT code's and VASP's mean charges of an element differed by 0.01 e in the median, and by about 0.3 e at most, in perchlorates, where our DFT code's match a calculation with all the electrons."}, "notes": ["A Bader charge is not an oxidation state: in a salt it's usually smaller, and in an alloy it also counts how the atoms share the space.", "Our own script averages the atoms' charges, and gives any maximum of the density on a bond between two like atoms of a non-metal or metalloid to those atoms.", "Electrons between the atoms, as in an electride, count as an atom's unless the density has a maximum there.", "The values leave out spin–orbit coupling."], "values": {"mean_charges_e": {"Ti": 1.55, "Pd": -0.62, "Pt": -1.23, "Zn": 0.3}, "mean_basin_volumes_Å3": {"Ti": 9.4, "Pd": 16.9, "Pt": 20.4, "Zn": 11.7}}, "structure": {"cell": {"a": 3.972, "c": 7.402}, "sites": [["Ti", "2a", 0, 0, 0], ["Pd", "2c", 0, 0.5, 0.25], ["Pt", "2d", 0, 0.5, 0.75], ["Zn", "2b", 0, 0, 0.5]], "relaxed_in": "r²SCAN", "starting_structure": "a calculated one from the Alexandria database"}, "ground_state": {"method": "r²SCAN", "program": "our DFT code", "energy_above_hull_meV_per_atom": 16, "magnetic_order": "none"}, "notes_on_the_results": {"notes": ["The remaining notes are on the crystal's structure and ground state.", "Spin–orbit coupling takes the ground state's density of states at the Fermi level from 0.20 to 0.16 per eV per atom."]}, "run_times": {"this_property": ["Our DFT code, r²SCAN single point with Bader charges (4 atoms, 3,456 k-points): 34 s on 4 vCPUs (AMD EPYC)."]}}